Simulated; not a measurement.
{"formula": "LaMnAsO", "space_group": "P4/nmm", "property": "lattice thermal conductivity", "of": {"temperature_K": 300}, "method": {"name": "the phonons' Boltzmann equation with three-phonon, four-phonon and isotope scattering but none by spins, and wave-like tunnelling between branches, on forces from r²SCAN", "program": "The DFT code, phono3py 4.13 and FourPhonon 1.3, with our own scripts for the force constants", "known_error": "In our test of r²SCAN near 300 K on 44 crystals that are bonded in three dimensions, it lay typically 13% above single crystals' measured values and 50% above polycrystals', and one in ten was off by a factor of 2. None of those was a metal or a magnet, or held hydrogen."}, "notes": ["The crystal is taken as perfectly ordered, and any mixing of its elements on one kind of site, as in a solid solution, would usually lower the conductivity, and greatly if their masses differ widely.", "The conductivity is a mean over directions, for the perfect lattice as it is at 0 K, whether or not that survives to this temperature.", "The force constants were fitted to the forces in 90 randomly displaced supercells, with Born charges found by perturbation theory with PBEsol+U, on the crystal as relaxed in that, with a U of 3.9 eV on Mn.", "The forces are those of the antiferromagnetic state that was calculated, at 0 K. Heat that the spins carry is left out, and so is their scattering of phonons. That scattering would lower the lattice's part, above all where the spins are disordered. In our test at 300 K, MnF₂, MnO and MnTe, and NiO and Fe₂O₃ with a U, came out at 0.7 to 1.4 times their measured conductivities, but Cr₂O₃ at 3.4 times.", "The strongest bonds set the cubic forces' share, which says little of a loosely held atom.", "The carriers' medians are weighted by the heat that each mode carries, and that of the free path needn't be the product of the other two. These medians follow whichever modes still carry the heat, so more scattering can raise them.", "The carriers' speed along a direction is only its part that way, and the figures that name no direction are of the mean.", "Branches are counted from the lowest at each wavevector.", "The phonons' mesh has 1,183 wavevectors, and a listed mode's share of the heat is that of all its equivalent wavevectors together. The modes nearest Γ also stand for the longer waves that the mesh misses, so their shares, and those of the lowest frequencies, depend on the mesh.", "Tunnelling between branches is in the conductivity, and is left out of the shares of the heat and of the medians.", "The grains' walls are taken to scatter every phonon. The values by axis within one grain have the bulk crystal's tunnelling.", "The heat capacity and the diffusivity too are the vibrations' alone.", "Wavevectors q are in the reciprocal axes of the conventional cell.", "The remaining notes are on the crystal's structure and ground state.", "r²SCAN can choose the wrong magnetic order, or give one to a crystal that really has none."], "caution": "The crystal's structure or ground state is in some doubt; see the notes after the results.", "structure": {"origin_choice": 2, "cell": {"a": 4.118, "c": 9.075}, "sites": [["La", "2c", 0.25, 0.25, 0.3675], ["Mn", "2a", 0.75, 0.25, 0], ["As", "2c", 0.25, 0.25, 0.835], ["O", "2b", 0.75, 0.25, 0.5]], "relaxed_in": "r²SCAN", "starting_structure": "a calculated one from the Open Quantum Materials Database"}, "values": {"conductivity_W_per_m_K": 11, "conductivity_by_axis_W_per_m_K": {"a": 13, "b": 13, "c": 5.3}, "isotopically_pure_conductivity_W_per_m_K": 11, "conductivity_in_100_nm_grains_W_per_m_K": 6.5, "conductivity_by_axis_within_one_100_nm_grain_W_per_m_K": {"a": 8.7, "b": 8.7, "c": 2.2}, "frequency_below_which_heat_is_carried_in_100_nm_grains_cm-1": {"50%": 81, "90%": 320}, "percent_of_heat_by_the_lowest_three_branches_in_100_nm_grains": 48, "lattice_thermal_diffusivity_mm2_per_s": 5.5, "isochoric_heat_capacity_MJ_per_m3_K": 1.95, "heat_carriers": {"median_free_path_nm": 41, "median_speed_km_per_s": 2.4, "median_lifetime_ps": 18, "percent_of_heat_capacity_that_carries_half_the_heat": 2.3}, "heat_carriers_along_the_best_direction": {"median_speed_km_per_s": 1.8, "median_lifetime_ps": 15, "percent_of_heat_capacity_that_carries_half_the_heat": 2.2}, "heat_carriers_along_the_worst_direction": {"median_speed_km_per_s": 1.9, "median_lifetime_ps": 62, "percent_of_heat_capacity_that_carries_half_the_heat": 0.19}, "frequency_below_which_heat_is_carried_cm-1": {"50%": 63, "90%": 192}, "percent_of_heat_by_frequency_cm-1": {"0 to 50": 40, "50 to 100": 36, "100 to 150": 11, "150 to 200": 3, "200 to 250": 1, "250 to 300": 1, "300 to 350": 4, "over 350": 4}, "percent_of_heat_by_branch": {"1": 18, "2": 22, "3": 24, "4": 5, "5": 7, "6": 4, "7 to 24": 19}, "modes_that_carry_the_most_heat": [{"branch": 3, "at": "q = (1/13, 0, 0)", "equivalent_wavevectors": 4, "frequency_cm-1": 31, "speed_km_per_s": 4.9, "lifetime_ps": 140, "percent_of_heat": 5.8}, {"branch": 3, "at": "q = (0, 0, 1/7)", "equivalent_wavevectors": 2, "frequency_cm-1": 21, "speed_km_per_s": 3.9, "lifetime_ps": 360, "percent_of_heat": 3.7}, {"branch": 1, "at": "q = (1/13, 0, 1/7)", "equivalent_wavevectors": 8, "frequency_cm-1": 20, "speed_km_per_s": 2.4, "lifetime_ps": 150, "percent_of_heat": 2.3}, {"branch": 2, "at": "q = (1/13, 1/13, 0)", "equivalent_wavevectors": 4, "frequency_cm-1": 27, "speed_km_per_s": 3.0, "lifetime_ps": 190, "percent_of_heat": 2.3}, {"branch": 2, "at": "q = (1/13, 0, 0)", "equivalent_wavevectors": 4, "frequency_cm-1": 18, "speed_km_per_s": 2.9, "lifetime_ps": 160, "percent_of_heat": 2.2}, {"branch": 3, "at": "q = (1/13, 0, 1/7)", "equivalent_wavevectors": 8, "frequency_cm-1": 36, "speed_km_per_s": 4.4, "lifetime_ps": 36, "percent_of_heat": 1.9}, {"branch": 3, "at": "q = (1/13, 1/13, 0)", "equivalent_wavevectors": 4, "frequency_cm-1": 42, "speed_km_per_s": 4.5, "lifetime_ps": 57, "percent_of_heat": 1.6}, {"branch": 2, "at": "q = (2/13, 1/13, 1/7)", "equivalent_wavevectors": 16, "frequency_cm-1": 43, "speed_km_per_s": 2.7, "lifetime_ps": 45, "percent_of_heat": 1.4}], "heat_capacity_weighted_anharmonic_linewidth_percent_of_frequency": 1.1, "cubic_forces_at_classical_thermal_displacements_percent_of_harmonic": 17, "four_phonon_percent_of_heat_carrying_phonons_scattering": 6, "tunnelling_percent_of_conductivity": 1}, "ground_state": {"method": "r²SCAN", "program": "dft", "energy_above_hull_meV_per_atom": 0, "magnetic_order": "antiferromagnetic"}, "notes_on_the_results": {"notes": ["The conductivity would be 8% higher without four-phonon scattering, and 6% lower in the relaxation-time approximation.", "Our own correction for the longest sound waves, which phono3py's mesh samples poorly, gives 10% of the conductivity.", "By the fitted force constants, the lowest optical mode at Γ is 62 cm⁻¹, moving the atoms mostly perpendicular to c, with 42% of its kinetic energy on La, 28% on As and 27% on Mn; and the lowest mode of the waves that double the cell, at Z, is 38 cm⁻¹, moving the atoms mostly perpendicular to c, with 91% of its kinetic energy on La. Under 40 cm⁻¹ the fit can be off by tens of cm⁻¹, and can hide a weak instability.", "A separate calculation of its harmonic spectrum, by frozen waves, found no imaginary mode at its own wavevectors.", "The remaining notes are on the crystal's structure and ground state.", "Without a U, the gap in r²SCAN of a compound with moments on an open d shell can be several times too narrow."]}, "run_times": {"this_property": ["Drawing of randomly displaced supercells: 1 s on 4 vCPUs (AMD EPYC).", "r²SCAN single point, 80 runs (spin-polarised): from 14 s (32 atoms, 2×2×2 k-mesh) to 70 s (40 atoms, 3×3×3 k-mesh) on 16 vCPUs (AMD EPYC), summing to 31 min.", "r²SCAN single point, 14 runs (24 atoms, 12 k-points, spin-polarised): 44 to 58 s each on 4 vCPUs (AMD EPYC), summing to 12 min.", "PBEsol+U single point, 2 runs (8 atoms, spin-polarised): 11 s (64 k-points) and 21 s (256 k-points) on 4 vCPUs (AMD EPYC).", "PBEsol+U relaxation (8 atoms, 64 k-points, spin-polarised, 5 steps): 17 s on 4 vCPUs (AMD EPYC).", "PBEsol+U single point with band energies, 2 runs (8 atoms, 256 k-points, spin-polarised): 12 s (bands at 3 k-points) and 25 s (bands at 63 k-points) on 4 vCPUs (AMD EPYC).", "PBEsol+U DFPT permittivity and Born charges with their ground state (8 atoms, 144 k-points, 640-point k-mesh for the field's response in a reduced basis, 1,400-point k-mesh for the sum of the electric susceptibility, spin-polarised): 3.4 min on 16 vCPUs (AMD EPYC).", "phono3py and FourPhonon, phonon Boltzmann transport with three-phonon scattering and randomly sampled four-phonon processes, after a fit of force constants to given forces (8 atoms, 1,183 three-phonon q-points): 2.5 min on 16 vCPUs (AMD EPYC).", "Together these used 11 vCPU-hours."]}}